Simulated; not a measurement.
{"material": "amorphous SiO₂/largely crystalline HfO₂ with an oxide layer of 50% Dy and 50% V", "family": "dipole layers between amorphous silica and largely crystalline hafnia", "design": {"dopant": "Dy", "codopant": "V", "share": 50}, "added_cations_1e14_per_cm2": {"Dy": 3.63, "V": 3.63}, "method": "Learned potentials made this structure. NEP89 quenched the two films, and PET-MAD relaxed them, and then, with every mass set to 25 u, melted the middle of the stack at 5000 K, held it at 3200 K for 4.5 ps, cooled it to 1400 K in 9 ps and then to 100 K, and relaxed it. r²SCAN in our DFT code at 500 eV (PAW, Γ point, dipole correction) then relaxed it for up to 12 steps, towards 0.12 eV/Å. Atoms tagged 0 stayed where the potentials put them, and those tagged 2 moved as one body. The undoped stacks' and crystalline oxides' values were calculated beforehand in our DFT code, with the same PAW files. A threshold shift is the vacuum step of a blank, which is the same stack with a layer of HfO₂, less this stack's. The learned potential is poor for open 4f shells, so it melted Y in place of Dy, and only the DFT relaxation tells the two apart. There Dy is trivalent, with its 4f electrons held in the core, so their levels are left out of the gap.", "check_against_measurements": "This method missed its check: for six elements, differences between mean shifts were 0.32 V off, where 0.25 was allowed and predicting no change gives 0.44. That supports a large change's direction, and not its size. The other quantities are unchecked. Measured with Dy alone, in other stacks: about −0.25 V from a 1 nm cap, of which an unknown share reached the interface (Van Elshocht et al., Journal of Vacuum Science and Technology B 27, 209, 2009). No measured shift was compared for V.", "limits": "There is no silicon channel, gate metal or fixed charge, and the layer was put at the interface by hand. The potentials have no explicit long-range electrostatics. PET-MAD's energies favour large dipoles more than r²SCAN's do, so it probably exaggerates differences between layers. The slab's free faces can set its gap. The melt's height is fixed by an assumed volume for each oxide, which the added thickness mostly repeats.", "note": "This is one small glass. Its step scatters from glass to glass by 0.6 to 1.2 V, depending on the layer, so only the mean of many is a prediction. A state's shares are as our DFT code divides it among the atoms, and another division would give other shares.", "caution": "Some of these results are doubtful; see the notes after them.", "zero_of_the_shifts": "The blank only adds HfO₂ to HfO₂, which should shift nothing, yet its vacuum step lies 0.26 ± 0.05 V from that of the stack with no layer, for an unknown cause. So the zero of these shifts is unsure by about that much, and those from the blank were mostly more negative than the measured ones.", "threshold_shift_of_all_cells_V": {"mean": -0.297, "standard_error": 0.083, "cells": 126, "mean_from_the_stack_with_no_layer": -0.037}, "r2SCAN": {"vacuum_step_hafnia_less_silica_eV": 0.53, "slab_gap_eV": 2.149, "highest_filled_state_shares": {"O": 0.95, "Si": 0.0, "Hf": 0.05, "V": 0.0, "Dy": 0.0}, "lowest_empty_state_shares": {"O": 0.26, "Si": 0.0, "Hf": 0.04, "V": 0.7, "Dy": 0.0}, "threshold_shift_V": -2.023, "largest_force_left_eV_per_angstrom": 2.62, "dopants": {"Dy": {"effective_coordination_number": 4.68, "oxygen_bond_angstrom": 2.208, "share_of_its_oxygens_on_Si": 0.45, "share_of_its_oxygens_on_Hf": 0.45}, "V": {"effective_coordination_number": 3.78, "oxygen_bond_angstrom": 1.732, "share_of_its_oxygens_on_Si": 0.06, "share_of_its_oxygens_on_Hf": 0.71}}, "Si_O_Si_bridges": 43, "oxygens_on_one_Si": 8, "O_O_bonds": 0}, "HSE06_on_that_structure": {"vacuum_step_hafnia_less_silica_eV": 0.509, "slab_gap_eV": 3.334}, "structure_from_the_learned_potentials": {"cell_angstrom": [10.5, 10.5, 30.0], "elements": "O Si Si O O Si Si O O Si O O Si O O O O O Si O O O O O O O O O Si O O Si O O O Si Si O O O Si O O O Si O O Si O O Si Si Si O Si O O O O Si O O Si Si Si O Si Si O O O O Hf Hf O Hf Hf O O O Hf Hf O O O O O O O O O O Hf O O O Hf Hf Hf O O O O O O Hf O Hf O O O O O O O O O Hf Hf Hf O O O Hf O O O Hf O O Hf Hf Hf O O Hf O O Hf O O Hf O Hf O O V V Dy O O O O O Dy O O O V O Dy O O O O V O Dy", "tags": "100010111110100100110000101010101110111100001000010111000110101000100110121112112212122212122221121221112221121211222221211111121211212222111122111111111111111111111111", "positions_angstrom": [[10.252, 0.187, 10.044], [2.773, 7.508, 6.292], [5.548, 6.995, 7.096], [3.584, 1.217, 8.037], [2.241, 0.984, 10.253], [3.217, 6.475, 8.802], [9.578, 5.669, 10.724], [1.018, 0.041, 12.474], [4.376, 10.21, 10.408], [4.864, 10.06, 12.013], [8.417, 2.503, 9.35], [2.497, 7.604, 7.891], [2.168, 0.618, 13.521], [8.548, 8.969, 6.134], [0.393, 4.509, 6.87], [1.974, 2.212, 13.32], [6.854, 7.806, 7.608], [10.115, 5.268, 9.233], [3.764, 1.014, 9.637], [5.468, 8.62, 12.336], [9.142, 8.653, 8.704], [6.147, 5.694, 6.334], [2.276, 0.732, 5.904], [8.913, 0.657, 7.671], [1.423, 4.303, 14.629], [10.33, 0.14, 5.527], [2.032, 7.941, 12.684], [8.212, 4.478, 7.578], [1.106, 0.104, 10.91], [4.796, 1.503, 5.754], [9.255, 4.179, 11.441], [2.027, 4.667, 6.824], [2.753, 6.732, 10.363], [0.341, 6.427, 11.423], [4.661, 2.271, 10.098], [0.05, 9.358, 9.124], [5.365, 3.695, 9.781], [3.631, 0.105, 12.995], [6.04, 0.677, 12.244], [3.296, 4.488, 12.806], [6.69, 4.342, 7.035], [7.545, 0.778, 5.41], [4.416, 7.71, 6.14], [2.776, 3.269, 6.414], [7.547, 0.445, 11.662], [5.593, 3.934, 8.177], [2.401, 5.958, 5.856], [9.656, 5.201, 7.686], [9.346, 6.672, 7.075], [8.292, 1.916, 11.919], [8.824, 0.057, 6.139], [2.954, 4.405, 11.25], [2.724, 3.522, 14.016], [1.132, 8.821, 10.327], [1.202, 10.078, 6.232], [2.55, 5.073, 8.312], [4.798, 6.534, 8.456], [8.302, 6.586, 10.936], [4.294, 4.738, 10.403], [6.364, 1.635, 6.168], [6.713, 3.827, 10.664], [6.475, 1.238, 7.75], [8.162, 3.12, 10.827], [3.366, 1.736, 6.521], [7.773, 1.135, 8.733], [0.888, 9.844, 7.822], [1.592, 7.419, 11.286], [8.456, 7.984, 7.4], [6.737, 3.186, 5.922], [3.855, 2.984, 14.964], [7.377, 0.259, 10.018], [1.851, 8.677, 5.638], [7.338, 6.445, 18.418], [4.629, 2.201, 24.164], [4.813, 9.814, 18.812], [8.141, 3.734, 20.505], [2.945, 0.492, 18.915], [2.878, 1.052, 24.588], [5.807, 9.838, 15.42], [9.7, 4.357, 16.219], [2.876, 10.118, 23.06], [6.381, 10.117, 23.059], [0.52, 6.615, 15.994], [4.628, 3.454, 22.582], [8.297, 9.701, 12.27], [6.381, 8.744, 24.529], [9.879, 8.743, 24.54], [8.14, 8.706, 22.577], [3.064, 9.873, 20.747], [2.876, 6.305, 24.589], [6.394, 4.763, 20.994], [4.629, 0.729, 22.773], [9.876, 4.863, 23.065], [8.128, 5.982, 22.769], [6.38, 1.052, 24.587], [6.324, 9.942, 20.927], [8.04, 3.229, 16.86], [4.628, 7.451, 24.16], [0.981, 3.527, 20.377], [1.12, 8.705, 22.577], [8.131, 3.456, 22.58], [9.534, 1.727, 17.427], [7.946, 4.506, 18.59], [8.055, 10.329, 18.988], [1.128, 0.733, 22.771], [2.875, 4.865, 23.067], [4.627, 5.979, 22.774], [10.047, 0.644, 19.256], [1.421, 1.624, 19.742], [6.38, 3.493, 24.535], [8.81, 7.401, 19.238], [8.131, 0.732, 22.768], [0.905, 10.498, 17.762], [9.802, 9.918, 20.844], [1.127, 3.454, 22.584], [2.874, 8.745, 24.528], [6.378, 6.304, 24.587], [8.131, 2.199, 24.162], [6.378, 4.866, 23.064], [6.22, 0.786, 19.111], [4.63, 8.704, 22.577], [9.882, 4.711, 20.988], [4.904, 4.822, 18.816], [5.337, 8.008, 15.505], [1.64, 3.826, 10.762], [6.556, 4.666, 16.295], [10.179, 1.503, 14.948], [8.13, 7.451, 24.16], [8.239, 6.957, 16.606], [9.874, 3.491, 24.538], [4.772, 3.57, 20.472], [1.134, 4.68, 16.742], [1.125, 7.452, 24.161], [2.882, 4.257, 20.866], [9.875, 6.3, 24.589], [9.879, 10.113, 23.062], [9.878, 1.048, 24.59], [1.126, 5.98, 22.773], [4.646, 8.642, 20.434], [6.648, 2.328, 20.298], [3.578, 7.164, 19.409], [8.093, 8.818, 20.416], [2.878, 3.494, 24.54], [1.128, 2.198, 24.166], [9.528, 7.959, 14.4], [3.466, 7.869, 15.308], [6.908, 4.918, 14.61], [0.488, 1.256, 16.413], [7.505, 7.762, 12.587], [6.494, 6.771, 14.379], [7.869, 3.119, 14.85], [0.932, 4.425, 18.648], [8.709, 5.489, 14.073], [1.798, 10.498, 14.961], [9.836, 3.437, 13.941], [4.296, 1.835, 19.605], [3.597, 0.888, 17.141], [2.943, 5.675, 17.099], [4.142, 6.178, 18.154], [5.933, 4.293, 13.543], [5.048, 1.348, 15.77], [5.502, 7.072, 17.363], [1.448, 2.575, 16.655], [6.392, 7.528, 19.904], [9.548, 2.341, 20.13], [9.36, 6.622, 15.383], [6.594, 1.833, 17.382], [1.527, 8.274, 14.743]]}, "structure_after_r2SCAN": {"cell_angstrom": [10.5, 10.5, 30.0], "elements": "O Si Si O O Si Si O O Si O O Si O O O O O Si O O O O O O O O O Si O O Si O O O Si Si O O O Si O O O Si O O Si O O Si Si Si O Si O O O O Si O O Si Si Si O Si Si O O O O Hf Hf O Hf Hf O O O Hf Hf O O O O O O O O O O Hf O O O Hf Hf Hf O O O O O O Hf O Hf O O O O O O O O O Hf Hf Hf O O O Hf O O O Hf O O Hf Hf Hf O O Hf O O Hf O O Hf O Hf O O V V Dy O O O O O Dy O O O V O Dy O O O O V O Dy", "tags": "100010111110100100110000101010101110111100001000010111000110101000100110121112112212122212122221121221112221121211222221211111121211212222111122111111111111111111111111", "positions_angstrom": [[10.309, 0.21, 10.029], [2.773, 7.508, 6.292], [5.548, 6.995, 7.096], [3.584, 1.217, 8.037], [2.314, 1.016, 10.229], [3.217, 6.475, 8.802], [9.488, 5.698, 10.667], [1.154, 0.279, 12.455], [4.47, 10.118, 10.157], [4.988, 9.843, 11.73], [8.338, 2.522, 9.355], [2.497, 7.604, 7.891], [2.55, 0.642, 13.315], [8.548, 8.969, 6.134], [0.393, 4.509, 6.87], [2.897, 2.204, 13.096], [6.854, 7.806, 7.608], [10.115, 5.268, 9.233], [3.826, 0.989, 9.602], [5.612, 8.395, 11.863], [9.142, 8.653, 8.704], [6.147, 5.694, 6.334], [2.276, 0.732, 5.904], [8.913, 0.657, 7.671], [2.324, 4.272, 14.55], [10.33, 0.14, 5.527], [2.099, 7.825, 12.712], [8.212, 4.478, 7.578], [1.17, 0.138, 10.893], [4.796, 1.503, 5.754], [9.24, 4.2, 11.373], [2.027, 4.667, 6.824], [2.708, 6.671, 10.398], [0.12, 6.699, 11.299], [4.735, 2.219, 10.091], [0.05, 9.358, 9.124], [5.333, 3.678, 9.771], [3.706, -0.308, 12.673], [6.086, 0.484, 12.129], [4.112, 4.527, 12.756], [6.69, 4.342, 7.035], [7.545, 0.778, 5.41], [4.416, 7.71, 6.14], [2.776, 3.269, 6.414], [7.627, 0.374, 11.594], [5.593, 3.934, 8.177], [2.401, 5.958, 5.856], [9.656, 5.201, 7.686], [9.346, 6.672, 7.075], [8.226, 1.881, 11.847], [8.824, 0.057, 6.139], [3.116, 4.792, 11.492], [3.603, 3.469, 13.93], [1.203, 8.873, 10.336], [1.202, 10.078, 6.232], [2.55, 5.073, 8.312], [4.798, 6.534, 8.456], [8.141, 6.506, 10.724], [4.128, 4.69, 10.212], [6.364, 1.635, 6.168], [6.657, 3.877, 10.656], [6.475, 1.238, 7.75], [8.092, 3.141, 10.854], [3.366, 1.736, 6.521], [7.773, 1.135, 8.733], [0.888, 9.844, 7.822], [1.535, 7.445, 11.32], [8.456, 7.984, 7.4], [6.737, 3.186, 5.922], [4.75, 2.918, 14.831], [7.448, 0.167, 9.953], [1.851, 8.677, 5.638], [8.029, 6.14, 18.356], [5.622, 2.091, 23.848], [5.807, 9.72, 18.499], [9.166, 3.556, 20.202], [3.95, 0.426, 18.616], [3.871, 0.943, 24.272], [6.585, 9.695, 14.957], [10.5, 4.511, 15.904], [3.869, 10.008, 22.745], [7.374, 10.007, 22.743], [1.29, 6.661, 16.08], [5.621, 3.344, 22.266], [8.45, 9.661, 12.174], [7.374, 8.634, 24.213], [10.872, 8.633, 24.224], [9.132, 8.596, 22.262], [4.044, 9.847, 20.45], [3.869, 6.195, 24.273], [7.432, 4.67, 20.632], [5.622, 0.619, 22.457], [10.869, 4.753, 22.749], [9.121, 5.872, 22.453], [7.372, 0.942, 24.271], [7.307, 9.841, 20.614], [8.911, 3.115, 16.533], [5.621, 7.342, 23.845], [1.952, 3.341, 20.108], [2.113, 8.596, 22.262], [9.124, 3.346, 22.264], [10.342, 1.736, 17.191], [8.873, 4.255, 18.28], [9.011, 10.124, 18.639], [2.12, 0.623, 22.456], [3.868, 4.755, 22.751], [5.62, 5.869, 22.458], [10.96, 0.488, 18.914], [2.364, 1.472, 19.345], [7.373, 3.384, 24.219], [9.599, 7.044, 19.109], [9.123, 0.622, 22.453], [1.587, 10.367, 17.295], [10.763, 9.733, 20.49], [2.12, 3.344, 22.269], [3.867, 8.635, 24.213], [7.371, 6.194, 24.272], [9.123, 2.089, 23.847], [7.371, 4.756, 22.748], [7.238, 0.651, 18.813], [5.622, 8.594, 22.262], [10.864, 4.556, 20.687], [5.93, 4.818, 18.606], [5.95, 7.977, 15.449], [1.562, 4.462, 11.777], [7.313, 4.521, 16.092], [11.019, 1.883, 14.677], [9.123, 7.342, 23.844], [8.874, 6.836, 16.55], [10.867, 3.381, 24.223], [5.78, 3.443, 20.166], [1.932, 4.721, 16.584], [2.118, 7.342, 23.846], [3.878, 4.088, 20.523], [10.868, 6.19, 24.274], [10.872, 10.004, 22.747], [10.871, 0.938, 24.274], [2.119, 5.87, 22.458], [5.595, 8.572, 20.158], [7.6, 2.182, 20.021], [4.387, 7.098, 19.239], [9.052, 8.632, 20.12], [3.871, 3.384, 24.224], [2.12, 2.089, 23.851], [10.28, 8.035, 14.622], [4.083, 7.893, 15.223], [7.674, 4.875, 14.433], [1.294, 1.313, 16.101], [7.572, 7.725, 12.408], [6.964, 6.713, 14.281], [8.749, 3.241, 14.516], [1.796, 4.329, 18.441], [9.378, 5.683, 13.904], [2.294, 10.613, 14.808], [10.755, 3.805, 13.636], [5.284, 1.793, 19.131], [4.397, 0.548, 16.736], [3.819, 5.548, 16.912], [4.954, 6.094, 18.01], [6.736, 4.246, 13.327], [5.893, 1.185, 15.494], [6.263, 7.004, 17.246], [2.312, 2.528, 16.512], [7.228, 7.405, 19.742], [10.539, 2.141, 19.922], [10.083, 6.594, 15.411], [7.486, 1.671, 17.024], [2.097, 8.378, 14.879]]}, "notes_on_the_results": {"known_limit": "Where our DFT code holds a lanthanide's 4f shell in the core, it uses pslibrary's PAW files with an added f projector. That projector was set by agreement with VASP, so a repeat in VASP isn't wholly independent. "}, "run_times": ["melt and quench of 2 cells with the learned potential PET-MAD, 64 runs (168 atoms): 2,543 to 5,725 s each on 4 vCPUs (AMD EPYC, Intel Xeon).", "r²SCAN relaxation in our DFT code, 128 runs (168 atoms): 115 to 1,198 s each on 16 vCPUs (AMD EPYC, Intel Xeon).", "HSE06 single point in our DFT code, 4 runs (168 atoms): 693 to 1,513 s each on 16 vCPUs (AMD EPYC, Intel Xeon)."]}